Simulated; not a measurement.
{"formula": "CaSb10O10S6", "space_group": "C2/c", "property": "point defect", "of": {"defect": "O vacancy", "site": ["O", "8f", 0.0242, 0.1698, 0.4815]}, "method": {"name": "HSE06 supercell at one k-point, with the atoms held where r²SCAN left them after a search in PBEsol, and corrected for its size", "program": "VASP 6.6.1, with our DFT code for the band gap and the permittivities, and pydefect 0.10.1 for the correction", "known_error": "Seven anion vacancies' levels were 0.5 eV from measured ones on average."}, "notes": ["The remaining notes are on the crystal's structure and ground state.", "The gap in r²SCAN is typically 20 to 30% too narrow, by our tests."], "caution": "Some of these results are doubtful; see the notes after them.", "structure": {"cell": {"a": 25.599, "b": 5.721, "c": 17.142, "beta": 117.58}, "sites": [["Ca", "4e", 0, 0.0513, 0.25], ["Sb", "8f", 0.0484, 0.4932, 0.9096], ["Sb", "8f", 0.0601, 0.056, 0.0836], ["Sb", "8f", 0.097, 0.3885, 0.7501], ["Sb", "8f", 0.1638, 0.1131, 0.4503], ["Sb", "8f", 0.2261, 0.4095, 0.1324], ["O", "8f", 0.0242, 0.1698, 0.4815], ["O", "8f", 0.0298, 0.3844, 0.1796], ["O", "8f", 0.0438, 0.1439, 0.6637], ["O", "8f", 0.0615, 0.2808, 0.8251], ["O", "8f", 0.0824, 0.2451, 0.3717], ["S", "8f", 0.1723, 0.0722, 0.3119], ["S", "8f", 0.1751, 0.2533, 0.6417], ["S", "8f", 0.2043, 0.4836, 0.9742]], "relaxed_in": "r²SCAN", "starting_structure": "a measured one from the Crystallography Open Database"}, "values": {"host_band_gap_eV": 2.5, "stable_charges": [2, 0], "further_charges_may_be_stable": true, "transition_levels": [{"charges": "+2/0", "above_valence_band_eV": 1.2, "below_conduction_band_eV": 1.3}]}, "ground_state": {"method": "r²SCAN", "program": "our DFT code", "energy_above_hull_meV_per_atom": 0, "magnetic_order": "none"}, "notes_on_the_results": {"notes": ["The perfect crystal gains by a distortion that a defect or a carrier set off in another calculation, so it is probably unstable at 0 K, and these numbers are for the undistorted form.", "Charges from +2 to 0 were calculated, in a supercell of 108 atoms whose images lie 11.4 Å apart. There, at one mean-value k-point, away from Γ, VASP relaxed eight defect structures with PBEsol, and then, with r²SCAN, the best at each charge that the defect held. A relaxation stops, often at its first step in the second functional, once it is predicted to gain under 4 meV more in the first or 8 meV in the second, and that gain is counted. One that runs out of steps may have up to 50 meV left. The size correction (after Kumagai and Oba) uses a static permittivity taken as 15 to 26 by axis. In our DFT code's perturbation theory with r²SCAN a polar vibration is too near zero in frequency to fix the permittivity, and that vibration is taken as real and very soft. Of three sites it is on the one that is lowest at a charge of +2, by 0.45 and 0.72 eV in PBEsol. Its other charges were started only there, and on another site its levels may differ. Of the five sites that O has, only three were calculated.", "VASP then ran HSE06 on three of the defect's structures and on the perfect cell, with the atoms held. Those are the states that were stable in r²SCAN or might become so, and the hybrid hasn't tested any other charge. The valence-band top is the perfect cell's highest level, moved by r²SCAN's step from its k-point to the true top, and the gap of 2.5 eV is HSE06's by our DFT code. These values leave out spin–orbit coupling, which narrows the ground state's gap by 0.04 eV.", "As the Fermi level rises through the gap, the defect's charge goes from +2 to 0. (+2/0) lies 1.20 eV above the valence-band top and 1.30 eV below the conduction-band bottom. It takes more than one electron at once (negative U), and there the charge +1 lies 0.15 eV higher. No negative state was found to be stable in the gap.", "Counting from the valence-band top, the study from r²SCAN's energies, in the same gap, has (+2/0) at 1.18 eV.", "At a charge of +2, its 2 nearest Sb (at first 2.02 Å away) move about 0.55 Å outwards. At a charge of 0, its 2 nearest Sb (at first 2.02 Å away) move by up to 0.3 Å inwards.", "No run was made at a negative charge, since the search stops where PBEsol shows no level of the defect's own for more electrons, so such a state isn't ruled out.", "HSE06 often makes so wide a gap too narrow, by a few tenths of an eV or, in the widest, by over 2 eV, so levels may lie further from one edge or both than is given, and one just inside the true gap may be missed."]}, "run_times": {"this_property": ["Our DFT code, HSE06 single point with band energies (54 atoms, 5 k-points, bands at 4 k-points): 12 min on 32 vCPUs (AMD EPYC).", "Our DFT code, r²SCAN single point with band energies (54 atoms, 24 k-points, bands at 4 k-points): 27 s on 16 vCPUs (AMD EPYC).", "Our DFT code, r²SCAN DFPT Γ-point phonons, permittivity and Born charges with their ground state (54 atoms, 24 k-points, further k-points of its own for the field's response): 15 min on 16 vCPUs (AMD EPYC).", "Our DFT code, r²SCAN DFPT Γ-point phonons with their ground state (54 atoms, 60 k-points): 40 min on 16 vCPUs (AMD EPYC).", "pydefect, finite-size charge corrections, 10 runs: 2 to 4 s each on 4 vCPUs (AMD EPYC), summing to 31 s.", "Its runs, timed or not, include those on the perfect crystal, and the semilocal search for the defect's structures."]}}